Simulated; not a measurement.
{"formula": "InPO4", "space_group": "Cmcm", "property": "spin–orbit splittings at the band edges", "method": {"name": "r²SCAN with spin–orbit coupling", "program": "dft", "known_error": "In our tests on 11 semiconductors with no atom heavier than tellurium, r²SCAN's split-off energies were typically 5% under the measured ones (in Carrier and Wei, arXiv:cond-mat/0403409), while its gaps are usually too narrow, and its spin splittings have had only one test against measurement (Sakano et al., arXiv:1205.3005)."}, "notes": ["The bands, and so the gap, were made self-consistent with spin–orbit coupling, with no atom moved.", "The crystal has an inversion, which with time reversal keeps every level twofold, so no band's spins are split.", "Coordinates of k are in the reciprocal axes of the conventional cell.", "The remaining notes are on the crystal's structure and ground state.", "The gap in r²SCAN is typically 20 to 30% too narrow, by our tests."], "values": {"r²SCAN_gap_without_the_coupling_eV": 3.31, "r²SCAN_gap_with_the_coupling_eV": 3.31, "valence_top_at": "zone-boundary point k = (0, 1, 0)", "conduction_bottom_at": "Γ", "valence_spin_splitting_meV": 0, "valence_spin_splitting_coefficient_α_eV_Å": 0, "conduction_spin_splitting_meV": 0, "conduction_spin_splitting_coefficient_α_eV_Å": 0}, "measured": ["Measured: band gap 4.5 eV (orthorhombic).", "Measured: band gap 3.8 eV."], "structure": {"cell": {"a": 5.334, "b": 8.029, "c": 6.813}, "sites": [["In", "4a", 0, 0, 0], ["P", "4c", 0, 0.3528, 0.25], ["O", "8f", 0, 0.2537, 0.0609], ["O", "8g", 0.2389, 0.4666, 0.25]], "relaxed_in": "r²SCAN", "starting_structure": "a measured one from the Crystallography Open Database"}, "ground_state": {"method": "r²SCAN", "program": "dft", "energy_above_hull_meV_per_atom": 0, "magnetic_order": "none"}, "notes_on_the_results": {"notes": ["Without the coupling, neither edge is a threefold level that lies clear of the other bands, so no split-off energy is given."]}, "run_times": {"this_property": ["r²SCAN+SOC single point with band energies (12 atoms, 60 k-points, with a search for the band edges): 31 s on 16 vCPUs (AMD EPYC)."]}}